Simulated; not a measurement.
{"formula": "Ag2AlCl6", "space_group": "C2/c", "property": "relaxed structure and formation energy", "method": {"name": "r²SCAN+rVV10", "program": "dft", "known_error": "On compounds with a large volume per atom in our tests, it missed measured formation enthalpies by 0.06 eV per atom and volumes by 1.7% on average. Its competing phases and elements may have used any of our builds. Put on one zero, their energies agreed within 0.13 meV per atom in nine of ten, but about one magnetic run in fifty ended in another state."}, "notes": ["DFT took every step of the relaxation. No distortion of lower symmetry was looked for, except any that an order of spins or orbitals brings, so the crystal may be unstable against one.", "The hull is built from a list of measured and predicted phases of these elements, in the same method. Most of those were relaxed by a learned potential and then loosely by DFT, which in a few left the potential's cell as it was.", "In our tests the cohesive energies of 22 transition metals missed by 0.4 eV per atom on average, and a compound carries its elements' errors in proportion.", "The states at the Fermi level are averaged over about 0.1 eV.", "A label such as Cl1 counts that element's sites, in the structure's order.", "The formation energy is relative to fcc Ag, fcc Al and Cl₂ molecules.", "Our list of phases has no other structure of this formula, so none was compared."], "caution": "Some of these results are doubtful; see the notes after them.", "structure": {"cell": {"a": 11.976, "b": 15.493, "c": 5.084, "beta": 114.6}, "sites": [["Ag", "8f", 0.1353, 0.0897, 0.1042], ["Al", "4e", 0, 0.6666, 0.25], ["Cl", "8f", 0.1132, 0.4129, 0.6179], ["Cl", "8f", 0.12, 0.2553, 0.1109], ["Cl", "8f", 0.1307, 0.0789, 0.6026]], "relaxed_in": "r²SCAN+rVV10", "before_relaxation": {"source": "a calculated one from the Alexandria database", "space_group": "C2/c", "cell": {"a": 12.609, "b": 16.061, "c": 5.21, "beta": 113.01}, "sites": [["Ag", "8f", 0.142, 0.088, 0.0947], ["Al", "4e", 0, 0.6778, 0.25], ["Cl", "8f", 0.1096, 0.398, 0.6199], ["Cl", "8f", 0.1122, 0.2448, 0.0972], ["Cl", "8f", 0.1365, 0.0705, 0.5936]]}}, "values": {"formation_energy_eV_per_atom": -1.168, "energy_above_hull_meV_per_atom": 12, "cohesive_energy_eV_per_atom": 3.16, "band_gap_eV": 0.0, "states_at_fermi_level_per_eV_per_atom": 0.34, "unenhanced_sommerfeld_coefficient_mJ_per_K2_per_mol_of_atoms": 0.79, "density_g_per_cm3": 3.53, "volume_Å3_per_atom": 23.82, "magnetic_order": "none", "dimensions_of_bonding": 3, "is_polar": false, "nearest_neighbours_Å": {"Al–Cl": 2.14, "Ag–Cl": 2.53}, "neighbours": {"Ag": "6 Cl at 2.53 to 2.91 Å [AgCl₆ octahedron, uneven bonds, angles 83 to 96°]", "Al": "4 Cl (2 at 2.14 and 2 at 2.17 Å) [AlCl₄ tetrahedron]", "Cl1": "1 Al at 2.14 Å and 1 Ag at 2.74 Å (Al–Cl–Ag 122°)", "Cl2": "1 Al at 2.17 Å and 1 Ag at 2.57 Å (Al–Cl–Ag 125°)", "Cl3": "4 Ag at 2.53 to 2.91 Å"}, "shortest_distances_of_other_pairs_Å": {"Ag–Ag": 3.71}, "lowest_mixture_of_other_formulas": [{"formula": "AlCl3", "space_group": "C2/m", "share_of_atoms": 0.444, "formation_energy_eV_per_atom": -1.856, "structure_is_from": "the Materials Project"}, {"formula": "Ag3Cl5", "space_group": "C2/m", "share_of_atoms": 0.296, "formation_energy_eV_per_atom": -0.621, "structure_is_by_analogy": true}, {"formula": "Ag3Cl4", "space_group": "P-1", "share_of_atoms": 0.259, "formation_energy_eV_per_atom": -0.66, "structure_is_by_analogy": true}], "energy_above_that_mixture_meV_per_atom": 12, "lower_form_from_a_second_start": {"space_group": "C2/c", "cell": {"a": 11.325, "b": 16.429, "c": 5.091, "beta": 115.69}, "sites": [["Ag", "8f", 0.1332, 0.0953, 0.1176], ["Al", "4e", 0, 0.6634, 0.25], ["Cl", "8f", 0.1191, 0.4192, 0.6297], ["Cl", "8f", 0.1235, 0.266, 0.1176], ["Cl", "8f", 0.1177, 0.0873, 0.6044]]}}, "notes_on_the_results": {"notes": ["Through its 6 Cl, Ag shares edges with 5 Ag, and corners with 2 Ag (Ag–Cl–Ag 172°) and 2 Al. Through its 4 Cl, Al shares corners with 4 Ag.", "Started from a learned potential's guess instead, DFT relaxes the crystal into another form, with space group C2/c and 23.71 Å³ per atom, which is 5 meV per atom lower.", "Neighbours in that form: Ag has 6 Cl at 2.54 to 3.00 Å [AgCl₆ octahedron, uneven bonds, angles 84 to 97°]. Al has 4 Cl (2 at 2.13 and 2 at 2.18 Å) [AlCl₄ tetrahedron, angles 103 to 114°]. Cl1 has 1 Al at 2.18 Å and 1 Ag at 2.54 Å (Al–Cl–Ag 119°). Cl2 has 1 Al at 2.13 Å and 1 Ag at 2.81 Å (Al–Cl–Ag 124°). Cl3 has 4 Ag (3 at 2.54 to 2.57 and 1 at 3.00 Å). The shortest Ag–Ag distance is 3.65 Å.", "The other values and the later notes are of the crystal, and not of that form.", "The relaxed crystal is itself among the listed phases, one from Alexandria.", "No lower state came from starting with parallel or opposed spins.", "By the formula's charges, there are holes on its Ag or its anions, which r²SCAN+rVV10 may spread too far. So the real crystal may have moments or a gap, as most other salts with such holes do in our calculations."]}, "run_times": {"relaxation_and_ground_state": ["The learned potential PET-MAD, first guess at the structure, which DFT may not use (18 atoms): 17 s on 4 vCPUs (AMD EPYC).", "r²SCAN+rVV10 single point, 34 runs: from 6 s (18 atoms, 54 k-points, light settings) to 41 s (18 atoms, 54 k-points, spin-polarised, light settings) on 16 vCPUs, summing to 12 min.", "r²SCAN+rVV10 relaxation, 8 runs (18 atoms): from 11 s (90 k-points, 5 steps) to 72 s (96 k-points, spin-polarised, 8 steps) on 16 vCPUs, summing to 5.3 min.", "r²SCAN+rVV10 single point with band energies (18 atoms, 112 k-points, bands at 189 k-points): 35 s on 16 vCPUs (Intel Xeon).", "Together these used 4.6 vCPU-hours."]}}